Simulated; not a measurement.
{"formula": "C8H11Cl3CuN4O3", "space_group": "P-1", "property": "electric field gradients and quadrupole couplings", "method": {"name": "r²SCAN+rVV10", "program": "dft", "known_error": "In our tests on 74 crystals, none a known magnet or with a U, 83 quadrupole couplings lay typically 10% from the measured ones, but small ones can be far off, and in four salts with nearly degenerate d orbitals Fe's Mössbauer splittings were mostly 1.6 to 3 times too large."}, "notes": ["The gradients are for atoms at rest. Vzz is the tensor's principal value of largest size. A coupling is the size of eQVzz/h, for the isotope's tabulated quadrupole moment Q (Stone, IAEA, INDC(NDS)-0833, 2021). A site's number counts its element's sites in the structure's order.", "The gradients are those of the magnetic state, whose order, uneven filling of the orbitals or slight distortion can give a site a gradient or an asymmetry that the structure's symmetry forbids. Where it makes a site's atoms differ, the largest is given. An NQR line leaves out the hyperfine field of that order, which would split it.", "Our tests had no ²H, and no ¹⁴N in a molecule. Where water or a CH₃, NH₃ or NH₄ group turns, a measured coupling is an average, and can be far smaller.", "The remaining notes are on the crystal's structure and ground state.", "r²SCAN binds monovalent Cu in halides too weakly against divalent Cu and the metal, by 0.3 to 0.5 eV for each Cu atom in our tests against measurement. So it makes the real CuCl, CuBr and CuI unstable, and halides with less Cu too stable.", "Without a U, the gap in r²SCAN+rVV10 of a compound with moments on an open d shell can be several times too narrow.", "r²SCAN+rVV10 can choose the wrong magnetic order, or give one to a crystal that really has none."], "caution": "Some of these results are doubtful; see the notes after them.", "structure": {"cell": {"a": 7.411, "b": 8.616, "c": 10.563, "alpha": 95.98, "beta": 100.21, "gamma": 101.67}, "sites": [["Cu", "2i", 0.0743, 0.4496, 0.3495], ["C", "2i", 0.1028, 0.1289, 0.3646], ["C", "2i", 0.3063, 0.032, 0.5262], ["C", "2i", 0.3124, 0.1415, 0.9306], ["C", "2i", 0.3299, 0.3083, 0.5263], ["C", "2i", 0.3981, 0.1852, 0.5798], ["C", "2i", 0.4114, 0.6808, 0.9489], ["C", "2i", 0.4303, 0.1066, 0.15], ["C", "2i", 0.4554, 0.274, 0.937], ["O", "2i", 0.0202, 0.8991, 0.7345], ["O", "2i", 0.0707, 0.7717, 0.0112], ["O", "2i", 0.4181, 0.0364, 0.2431], ["N", "2i", 0.163, 0.0067, 0.4236], ["N", "2i", 0.1871, 0.2821, 0.4259], ["N", "2i", 0.304, 0.0615, 0.0321], ["N", "2i", 0.4252, 0.7628, 0.8494], ["H", "2i", 0.0293, 0.2862, 0.061], ["H", "2i", 0.0487, 0.7208, 0.0869], ["H", "2i", 0.0998, 0.892, 0.3796], ["H", "2i", 0.1995, 0.9571, 0.025], ["H", "2i", 0.2028, 0.0928, 0.8449], ["H", "2i", 0.293, 0.5791, 0.9334], ["H", "2i", 0.3411, 0.9267, 0.5624], ["H", "2i", 0.333, 0.724, 0.761], ["H", "2i", 0.3903, 0.4324, 0.5679], ["H", "2i", 0.465, 0.3391, 0.8558], ["H", "2i", 0.5162, 0.2094, 0.6608], ["Cl", "2i", 0.0639, 0.3643, 0.7427], ["Cl", "2i", 0.1976, 0.6463, 0.5641], ["Cl", "2i", 0.2677, 0.4534, 0.2035]], "relaxed_in": "r²SCAN+rVV10", "starting_structure": "a measured one from the Crystallography Open Database"}, "values": {"sites": {"Cu": {"Vzz_1e21_V_per_m2": -11.5, "asymmetry": 0.54, "Vzz_axis": "at 88° to its shortest bond (to N)", "isotope": "63Cu", "quadrupole_coupling_size_MHz": 61.0, "highest_NQR_line_MHz": 32.0}, "C1": {"Vzz_1e21_V_per_m2": 2.14, "asymmetry": 0.94}, "C2": {"Vzz_1e21_V_per_m2": -4.18, "asymmetry": 0.96}, "C3": {"Vzz_1e21_V_per_m2": 4.79, "asymmetry": 0.88}, "C4": {"Vzz_1e21_V_per_m2": 4.53, "asymmetry": 0.63}, "C5": {"Vzz_1e21_V_per_m2": 1.75, "asymmetry": 0.27}, "C6": {"Vzz_1e21_V_per_m2": 4.66, "asymmetry": 0.85}, "C7": {"Vzz_1e21_V_per_m2": 2.08, "asymmetry": 0.96}, "C8": {"Vzz_1e21_V_per_m2": 1.82, "asymmetry": 0.53}, "O1": {"Vzz_1e21_V_per_m2": -13.3, "asymmetry": 0.49, "isotope": "17O", "quadrupole_coupling_size_MHz": 8.25, "highest_NQR_line_MHz": 2.37}, "O2": {"Vzz_1e21_V_per_m2": -14.5, "asymmetry": 0.75, "isotope": "17O", "quadrupole_coupling_size_MHz": 8.99, "highest_NQR_line_MHz": 2.48}, "O3": {"Vzz_1e21_V_per_m2": -13.9, "asymmetry": 0.36, "isotope": "17O", "quadrupole_coupling_size_MHz": 8.58, "highest_NQR_line_MHz": 2.51}, "N1": {"Vzz_1e21_V_per_m2": -4.53, "asymmetry": 0.38, "isotope": "14N", "quadrupole_coupling_size_MHz": 2.24, "highest_NQR_line_MHz": 1.89}, "N2": {"Vzz_1e21_V_per_m2": -4.13, "asymmetry": 0.81, "isotope": "14N", "quadrupole_coupling_size_MHz": 2.04, "highest_NQR_line_MHz": 1.94}, "N3": {"Vzz_1e21_V_per_m2": 3.53, "asymmetry": 0.72, "isotope": "14N", "quadrupole_coupling_size_MHz": 1.75, "highest_NQR_line_MHz": 1.63}, "N4": {"Vzz_1e21_V_per_m2": -3.81, "asymmetry": 0.79, "isotope": "14N", "quadrupole_coupling_size_MHz": 1.88, "highest_NQR_line_MHz": 1.79}, "H1": {"Vzz_1e21_V_per_m2": 3.77, "asymmetry": 0.11, "isotope": "2H", "quadrupole_coupling_size_MHz": 0.26, "highest_NQR_line_MHz": 0.203}, "H2": {"Vzz_1e21_V_per_m2": 3.78, "asymmetry": 0.13, "isotope": "2H", "quadrupole_coupling_size_MHz": 0.261, "highest_NQR_line_MHz": 0.204}, "H3": {"Vzz_1e21_V_per_m2": 3.04, "asymmetry": 0.15, "isotope": "2H", "quadrupole_coupling_size_MHz": 0.21, "highest_NQR_line_MHz": 0.165}, "H4": {"Vzz_1e21_V_per_m2": 2.15, "asymmetry": 0.21, "isotope": "2H", "quadrupole_coupling_size_MHz": 0.149, "highest_NQR_line_MHz": 0.12}, "H5": {"Vzz_1e21_V_per_m2": 2.5, "asymmetry": 0.05, "isotope": "2H", "quadrupole_coupling_size_MHz": 0.173, "highest_NQR_line_MHz": 0.132}, "H6": {"Vzz_1e21_V_per_m2": 2.67, "asymmetry": 0.05, "isotope": "2H", "quadrupole_coupling_size_MHz": 0.185, "highest_NQR_line_MHz": 0.141}, "H7": {"Vzz_1e21_V_per_m2": 2.69, "asymmetry": 0.04, "isotope": "2H", "quadrupole_coupling_size_MHz": 0.186, "highest_NQR_line_MHz": 0.141}, "H8": {"Vzz_1e21_V_per_m2": 2.77, "asymmetry": 0.18, "isotope": "2H", "quadrupole_coupling_size_MHz": 0.191, "highest_NQR_line_MHz": 0.152}, "H9": {"Vzz_1e21_V_per_m2": 2.71, "asymmetry": 0.04, "isotope": "2H", "quadrupole_coupling_size_MHz": 0.187, "highest_NQR_line_MHz": 0.142}, "H10": {"Vzz_1e21_V_per_m2": 2.87, "asymmetry": 0.07, "isotope": "2H", "quadrupole_coupling_size_MHz": 0.198, "highest_NQR_line_MHz": 0.152}, "H11": {"Vzz_1e21_V_per_m2": 2.89, "asymmetry": 0.06, "isotope": "2H", "quadrupole_coupling_size_MHz": 0.2, "highest_NQR_line_MHz": 0.153}, "Cl1": {"Vzz_1e21_V_per_m2": 11.9, "asymmetry": 0.25, "isotope": "35Cl", "quadrupole_coupling_size_MHz": 23.4, "highest_NQR_line_MHz": 11.8}, "Cl2": {"Vzz_1e21_V_per_m2": -8.94, "asymmetry": 0.86, "isotope": "35Cl", "quadrupole_coupling_size_MHz": 17.7, "highest_NQR_line_MHz": 9.85}, "Cl3": {"Vzz_1e21_V_per_m2": 12.5, "asymmetry": 0.54, "isotope": "35Cl", "quadrupole_coupling_size_MHz": 24.7, "highest_NQR_line_MHz": 12.9}}}, "ground_state": {"method": "r²SCAN+rVV10", "program": "dft", "energy_above_hull_meV_per_atom": 175, "magnetic_order": "ferromagnetic", "kind_of_order_is_decided_in_this_method": false}, "notes_on_the_results": {"notes": ["By Löwdin's projections, Cu's d orbitals hold 9.40 electrons, and dxy + dx²−y² − (dxz + dyz)/2 − dz² is −0.51, with z along the axis of Vzz. These counts move charge from anions to cations, so they compare only between sites with like neighbours, and to about 0.03 electron. A positive imbalance makes Vzz more positive, but uneven p orbitals, which aren't counted, often outweigh it.", "Where the asymmetry is near 1, Vzz's sign and axis say little.", "The remaining notes are on the crystal's structure and ground state.", "The magnetic order is undecided, since the lowest states are too close to rank with confidence."]}, "run_times": {"this_property": ["r²SCAN+rVV10 single point with electric field gradients (60 atoms, 90 k-points, spin-polarised): 4.8 min on 16 vCPUs (Intel Xeon).", "r²SCAN+rVV10 single point (60 atoms, 90 k-points, spin-polarised): 3.6 min on 16 vCPUs (Intel Xeon).", "Together these used 2.2 vCPU-hours."]}}